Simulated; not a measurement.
{"formula": "Ag6TiF12", "space_group": "R-3", "property": "plasma frequency and Fermi velocity", "method": {"name": "r²SCAN", "program": "The DFT code and BoltzTraP2 26.3.1", "known_error": "In our tests on 28 metals, its plasma frequencies missed the measured ones by 13% in the median and were mostly too high, most of all in the magnets Fe and FeSn, at 1.7 and 2.6 times the measured."}, "notes": ["BoltzTraP2 interpolated the bands from 376 irreducible k-points. The sums over the Fermi surface are at 300 K, without spin–orbit coupling. The plasma frequency is Drude's, unscreened. All electrons are taken to have one mean free path λ, which isn't calculated. Correlations that make electrons heavier are left out.", "These are the figures of the magnetic order that is given, and can change much with that order.", "The remaining notes are on the crystal's structure and ground state.", "Without a U, r²SCAN can turn an insulating oxide or halide with moments into a metal.", "r²SCAN can give a metal moments that are too large, or that the real one lacks, and can choose the wrong order."], "structure": {"cell": {"a": 10.072, "c": 9.614}, "sites": [["Ag", "18f", 0.0414, 0.2464, 0.65], ["Ti", "3a", 0, 0, 0], ["F", "18f", 0.021, 0.234, 0.3993], ["F", "18f", 0.0558, 0.1742, 0.8899]], "relaxed_in": "r²SCAN", "starting_structure": "a calculated one from the Alexandria database"}, "values": {"plasma_frequency_eV": 0.54, "rms_fermi_velocity_1e5_m_per_s": 0.6, "resistivity_times_mean_free_path_1e-16_ohm_m2": 107, "lowest_plasma_frequency_eV": 0.36, "highest_plasma_frequency_eV": 0.62, "resistivity_times_mean_free_path_along_best_axis_1e-16_ohm_m2": 85.1, "resistivity_times_mean_free_path_along_worst_axis_1e-16_ohm_m2": 224, "spin_polarisation_of_current_percent": -100}, "ground_state": {"method": "r²SCAN", "program": "dft", "energy_above_hull_meV_per_atom": 7, "magnetic_order": "ferromagnetic"}, "notes_on_the_results": {"notes": ["The plasma frequency is 0.62 eV in the ab plane and 0.36 along c, with a root mean square of 0.54.", "The resistivity times λ is 85.1 × 10⁻¹⁶ Ω m² in the ab plane and 224 along c, with a harmonic mean of 107.", "The mean plasma frequency is 0.00 eV for the majority spin and 0.54 eV for the minority spin, which add in squares. In these sums the two spins have 0.00 and 0.46 states per eV and atom. With one relaxation time, the current's spin polarisation is 100%, in favour of the minority spin.", "The remaining notes are on the crystal's structure and ground state.", "The ground state's Fermi level lies about 0.3 eV below a gap of about 1.8 eV, with 2 holes between them for every 19 atoms."]}, "run_times": {"this_property": ["r²SCAN single point with band energies, 5 runs (19 atoms, 324 k-points, spin-polarised): from 25 s (bands at 50 k-points) to 60 s (bands at 320 k-points) on 16 vCPUs (AMD EPYC), summing to 3.8 min.", "BoltzTraP2, band interpolation and Boltzmann transport, 3 runs (19 atoms, 9 bands): from 5 s (50 irreducible k-points) to 7 s (376 irreducible k-points) on 4 vCPUs (AMD EPYC), summing to 18 s.", "Together these used 63 vCPU-minutes."]}}